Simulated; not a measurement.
{"material": "amorphous Al₇₃La₂₇ oxynitride with 47% N", "nominal_atomic_percent": {"Al": 32.96, "La": 12.19, "N": 25.78, "O": 29.07}, "how_its_cells_were_made": "The learned potential PET-MAD-S 1.6 cooled 6 melts of about 103 atoms (starting temperature 3400 to 3900 K) at 74 to 87 K/ps, with its pressure corrected to DFT's, to 45% of their starting temperature, and then to 300 K in a few ps. VASP, in r²SCAN+rVV10 without spin, then relaxed each glass's atoms and volume at 0 K. Springs kept the hot anions from pairing. So fast a quench leaves more disorder than a real glass has, and the composition may really crystallise or unmix.", "cell": "Number 4 of 6. One cell's values scatter about the glass's.", "atoms_in_the_cell": {"Al": 34, "La": 12, "N": 26, "O": 30}, "structure": {"method": "A learned potential's quench, last relaxed in r²SCAN+rVV10 by our DFT code.", "cubic_cell_side_angstrom": 11.03, "positions_angstrom": {"Al": [[0.0, 0.67, 4.69], [1.08, 6.14, 2.66], [1.17, 2.85, 5.52], [10.16, 7.86, 0.63], [5.7, 1.62, 3.34], [6.72, 7.92, 4.84], [0.51, 8.7, 2.9], [2.18, 7.54, 7.66], [6.27, 9.57, 2.95], [2.63, 4.39, 7.57], [5.31, 1.38, 5.84], [2.68, 7.85, 1.62], [0.13, 3.63, 8.58], [2.64, 1.03, 6.98], [6.98, 3.36, 1.73], [9.21, 9.97, 3.18], [5.31, 10.06, 7.56], [4.28, 6.57, 3.82], [1.47, 1.94, 9.83], [9.43, 5.06, 1.91], [8.16, 1.61, 4.03], [9.34, 2.65, 6.42], [4.07, 4.6, 2.23], [6.82, 1.96, 8.2], [1.89, 6.09, 5.31], [10.53, 8.91, 8.55], [9.49, 1.04, 9.18], [7.74, 0.5, 1.12], [4.66, 7.75, 9.88], [0.34, 8.6, 5.52], [5.31, 0.05, 1.2], [7.46, 4.64, 4.42], [1.51, 3.59, 2.98], [3.85, 3.85, 5.18]], "La": [[8.29, 10.3, 6.27], [2.58, 0.84, 2.36], [4.54, 2.88, 10.79], [5.78, 6.34, 7.36], [2.7, 10.07, 10.03], [3.71, 9.41, 4.89], [8.06, 4.89, 9.93], [6.66, 6.72, 1.48], [7.32, 9.32, 9.84], [1.34, 5.96, 10.17], [10.37, 2.15, 1.19], [9.84, 5.78, 6.66]], "N": [[5.43, 7.94, 3.43], [8.63, 3.69, 0.97], [10.72, 2.25, 9.69], [10.84, 9.89, 4.26], [10.95, 3.43, 6.78], [0.86, 7.43, 1.24], [0.79, 2.02, 3.65], [4.82, 9.44, 9.17], [5.6, 4.56, 1.17], [6.74, 9.87, 1.11], [6.06, 8.76, 6.4], [6.25, 1.64, 1.39], [8.85, 0.65, 2.57], [0.67, 7.19, 4.24], [2.02, 3.75, 9.26], [6.34, 7.06, 10.13], [7.05, 3.03, 3.55], [4.17, 0.11, 6.54], [3.05, 6.24, 2.43], [7.8, 9.18, 4.02], [1.52, 5.91, 7.13], [0.2, 4.63, 2.13], [9.38, 1.2, 5.33], [2.98, 3.18, 1.87], [4.86, 10.88, 3.0], [2.05, 4.36, 4.61]], "O": [[4.16, 4.76, 6.72], [3.45, 7.02, 5.27], [4.42, 2.24, 4.52], [3.51, 6.93, 8.74], [6.47, 3.01, 9.56], [9.12, 6.46, 0.8], [8.54, 4.04, 5.68], [5.93, 2.57, 6.88], [1.42, 0.94, 0.29], [10.45, 5.16, 9.15], [7.97, 5.86, 7.89], [3.6, 8.11, 0.22], [1.15, 8.31, 8.95], [6.72, 0.12, 8.04], [8.58, 2.05, 7.96], [3.98, 0.53, 0.25], [2.3, 0.89, 8.69], [9.72, 8.37, 10.03], [6.89, 6.19, 5.25], [2.23, 9.27, 2.63], [1.87, 8.81, 6.42], [9.81, 10.51, 8.37], [8.56, 0.57, 10.61], [10.17, 8.33, 6.86], [1.25, 0.86, 5.94], [4.76, 4.86, 3.93], [10.02, 9.05, 1.91], [8.25, 5.55, 3.11], [6.66, 0.78, 4.8], [2.71, 2.8, 6.58]]}}, "density": {"method": "The volume that VASP's r²SCAN+rVV10 gave after the learned potential's quench.", "known_error": "It was 4% from the measured density (root mean square) in 45 oxide glasses and dense films.", "g_per_cm3": 4.24}, "thermal_conductivity": {"method": "Calculated by the harmonic theory of Allen and Feldman, in r²SCAN+rVV10 without spin, by our plane-wave PAW DFT code. That relaxed the cell's atoms again at its volume, to 0.003 eV/Å, and found its force constants by perturbation theory, at 500 eV and Γ. They were interpolated to 4×4×4 wavevectors, with the long-ranged forces of the Born charges. A mode's diffusivity sums its couplings to the others by the heat flux, and we gave that sum's delta function a Gaussian's standard deviation of 1.3 meV, which is four spacings of the lower half of the modes. The modes have Bose–Einstein statistics, and the structure is frozen at every temperature. Anharmonicity, the long free paths of sound waves, any electrons' heat and a film's interfaces are left out.", "known_error": "It usually reads low, and it failed its check on films. For about 55 bulk oxide glasses at room temperature, it gave a median 0.8 of the measured value, and 0.65 to 1.1 for eight in ten. About a quarter of those were measured as diffusivities, which we multiplied by our own heat capacities. For 19 oxide and nitride films the median was 0.8 too, but that range was 0.5 to 1.6, and it predicted the changes between one laboratory's films no better than assuming none. In–Zn and In–Ga–Zn oxides read 0.45 to 0.75, and no oxide of Hf or Zr could be checked. Other temperatures are nearly unchecked, and the cold values can be much lower still, as Si₃N₄'s was at 100 K.", "at_300_k_w_per_m_k": 0.886, "along_x_y_and_z_at_300_k_w_per_m_k": [0.864, 0.908, 0.887], "by_temperature_w_per_m_k": {"100 K": 0.348, "150 K": 0.542, "200 K": 0.693, "250 K": 0.805, "300 K": 0.886, "400 K": 0.99, "500 K": 1.05, "600 K": 1.08}}, "dielectric_response": {"method": "Perturbation theory in r²SCAN+rVV10 by our DFT code, on a shifted 2×2×2 mesh, with the ions' part from the harmonic modes at Γ. One soft mode can dominate that part in a cell.", "known_error": "These weren't themselves checked against measurements. In 356 oxide cells both constants were a median 2% above those of a method in VASP, whose static constant erred by about 25% against measured oxides. That one was 1.6 to 1.8 times too high for five of nine films with much La or Zr, and only 0.4 to 0.6 of the four highest measured constants, those of Nb₂O₅, SrTa₂O₆, LaLuO₃ and a bismuth borate.", "electronic_dielectric_constant": 4.11, "static_dielectric_constant": 14.2, "mean_born_charges_e": {"Al": 2.57, "La": 3.96, "N": -2.63, "O": -2.22}}, "run_times": ["r²SCAN+rVV10 relaxation, perturbation theory with a field and Allen–Feldman sums in our DFT code (102 atoms): 452 s on 16 vCPUs (AMD EPYC)."]}